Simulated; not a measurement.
{"formula": "RbTlVI6", "space_group": "P312", "property": "magnetic ground state among collinear orders", "method": {"name": "r²SCAN+U+rVV10 (U = 1 eV on V)", "program": "dft", "known_error": "On oxides and halides with a U in our tests, it told rightly whether a magnet has a net moment or is an antiferromagnet in 158 of 184, missed measured ordered moments by 0.3 μB on average, and gave an order to 10 of 11 that really have none. Its competing phases and elements may have used any of our builds. Put on one zero, their energies agreed within 0.13 meV per atom in nine of ten, but about one magnetic run in fifty ended in another state."}, "notes": ["The moments are spins alone, and a site's is that within a sphere whose radius is about 0.4 of its atom's shortest bond.", "The values with spin–orbit coupling rest on a further run, with no atom moved and the spins started along c. All the others leave it out.", "In our tests on five chlorides and bromides, the gap in r²SCAN with a U was up to 1.5 eV too narrow."], "caution": "Some of these results are doubtful; see the notes after them.", "structure": {"cell": {"a": 7.541, "c": 7.876}, "sites": [["Rb", "1a", 0, 0, 0], ["Tl", "1d", "1/3", "2/3", 0.5], ["V", "1f", "2/3", "1/3", 0.5], ["I", "6l", 0.3751, 0.0187, 0.7127]], "relaxed_in": "r²SCAN+U+rVV10 (U = 1 eV on V)", "starting_structure": "a calculated one from the Alexandria database"}, "values": {"magnetic_order": "antiferromagnetic", "kind_of_order_is_decided_in_this_method": true, "net_moment_μB_per_formula_unit": 0.0, "site_moments_μB": {"V": [2.56, -2.56]}, "with_spin_orbit": {"sizes_of_spin_moments_μB": {"V": 2.57}}, "without_it_on_the_same_k_points": {"sizes_of_spin_moments_μB": {"V": 2.56}}, "list_of_orders": [{"order": "the ground state's order (spins opposed in 2/3 of the V–V pairs at 7.54 Å and none at 7.88 Å)", "energy_meV_per_magnetic_atom": -18.5}, {"order": "spins opposed in 2/3 of the V–V pairs at 7.54 Å and all at 7.88 Å", "energy_meV_per_magnetic_atom": -18.4}, {"order": "spins opposed in none of the V–V pairs at 7.54 Å and all at 7.88 Å", "energy_meV_per_magnetic_atom": 0.0}, {"order": "parallel spins", "energy_meV_per_magnetic_atom": 0}]}, "ground_state": {"method": "r²SCAN+U+rVV10", "program": "dft", "energy_above_hull_meV_per_atom": 74}, "notes_on_the_results": {"notes": ["By their coarse meshes of k-points, the list's energies can be several meV off.", "Spins are opposed in 2/3 of the V–V pairs at 7.54 Å and in none at 7.88 Å. The spins form alternating (100) layers, 6.5 Å apart. With its spins parallel, the net moment is 3.00 μB per formula unit, which counts the spin outside the spheres too.", "This is the lowest state found from nine collinear starts. The list's distances and energies, per V, are from rougher runs with fewer k-points, on the structure relaxed from parallel spins. With the two compared states relaxed and with the full k-points, this state lies 19.0 meV per V below parallel spins. The list leaves out the state without moments, which lies at +2170.", "By our own fit to the orders' energies, the V–V pairs at 7.54 Å favour opposed spins, yet this order has 1/3 of them parallel. So a non-collinear order, which this search leaves out, is likely to be lower.", "The ground state's band edges weren't searched for again with spin–orbit coupling, so its gap with that may be too wide."]}}